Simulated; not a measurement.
{"molecule": "MoF5(NHMe)", "what": "The cross section and rate for the ionisation of pentafluoro(methylamido)molybdenum by electrons, with its polarisability, in the gas", "formula": "CH4F5MoN", "ligands": {"NHMe": "methylamido"}, "about": "Each species is calculated as one molecule in vacuum, in its lowest form found. Molecules are chosen to fill series, and some have never been made.", "series": ["The ions of MoF5X, in the gas"], "method": {"structure": "The lowest form found of the neutral, a singlet, from starts that the learned potential OrbMol-v2 proposed. It was relaxed in ωB97X-D3(BJ), in PySCF.", "cross_section": "The binary-encounter-Bethe (BEB) model of Kim and Rudd (Phys. Rev. A 50, 3954), a formula with no fitted constant, on the binding and kinetic energies of Hartree–Fock orbitals from PySCF 2.15.1. Those are in def2-TZVP. The level with the largest share (99%) of the orbital that ωB97X-D3(BJ)'s ion lacks is moved to ωB97M-V's vertical ionisation energy, as is any that lies above that, and the others keep Hartree–Fock's energies, which are often too deep. The rates depend strongly on those levels, so they're rougher than the peak. It's the total over all the ions that a collision gives, but leaves out excitation followed by autoionisation. Orbitals of like energies are listed together. Atoms beyond Ne have that basis uncontracted, and SBKJC core potentials, after Huo and Kim (Chem. Phys. Lett. 319, 576). Ionisation from those cores is left out.", "on_G₀W₀'s_levels": "The same sum, on ωB97X-D3(BJ)'s orbitals in that basis, with their binding energies from PySCF's G₀W₀ (density-fitted, by analytic continuation), and with no level moved. Each estimates a band of the photoelectron spectrum, without spin–orbit coupling, though beyond about 20 eV a real band often breaks up into satellites. Levels that DFT puts deeper than 40 eV only keep DFT's energies, and are marked so. A level's make-up is Löwdin's, in the free atoms' orbitals.", "dipole_and_polarisability": "ωB97M-V without its VV10 term, in PySCF, with all electrons in x2c-TZVPPall and diffuse functions. The polarisability is the electronic part alone, from the dipole in small static fields."}, "checks_against_measurements": ["On 1 measured peak cross section of a transition metal's compound, BEB on Hartree–Fock's levels is off by 0.30 Å² (2.0%), but that is too few to judge. BEB on G₀W₀'s levels is off by 9.7%.", "The rates, and the cross sections away from the peak, aren't checked.", "On 23 measured first photoelectron bands of transition metals' compounds (mostly closed shells), G₀W₀ is off by a mean of 0.25 eV (2.6%) and at most 0.7 eV, which passes the limit of 5% that was set beforehand. Their deeper levels aren't checked.", "On 16 measured polarisabilities (of hydrides, halides, three metallocenes and OsO4), ωB97M-V is off by a mean of 0.31 Å³ (3.6%), which passes the limit of 6% that was set beforehand, as do its trends. It had no case like this one, so this counts as unchecked."], "vertical_ionisation_energy_eV": {"ωB97M-V": 10.87, "PBE0-D3(BJ)": 10.76, "r²SCAN-D4": 10.53, "B2GP-PLYP-D3(BJ)": 10.96}, "Hartree–Fock_orbitals_[binding_eV,kinetic_eV,electrons]": [[12.4, 50.0, 2, "moved to the ionisation energy"], [15.3, 45.9, 2], [16.8, 71.1, 2], [17.0, 88.7, 4], [17.3, 74.6, 4], [17.6, 48.1, 2], [17.7, 82.7, 4], [18.3, 76.8, 2], [18.7, 70.6, 2], [18.7, 78.8, 4], [19.6, 72.1, 2], [20.0, 67.6, 2], [20.5, 69.7, 4], [21.2, 58.8, 2], [21.7, 73.2, 2], [26.3, 40.4, 2], [34.0, 50.8, 2], [42.5, 108.0, 6], [43.6, 104.1, 4], [58.5, 51.5, 6], [90.2, 33.7, 2], [307.6, 435.9, 2], [426.2, 601.9, 2], [715.9, 1013.4, 10]], "BEB_cross_section_Å²": {"12 eV": 0.0924, "15 eV": 0.342, "20 eV": 1.42, "30 eV": 5.19, "50 eV": 9.44, "70 eV": 11.3, "100 eV": 12.1, "200 eV": 11.1, "500 eV": 7.32, "1000 eV": 4.65}, "its_peak": {"eV": 112, "Å²": 12.2}, "BEB_rate_coefficient_for_Maxwellian_electrons_m³_per_s": {"kT = 2 eV": {"value": 6.1e-17, "with_the_methods'_highest_and_lowest_ionisation_energies": [5.8e-17, 7.3e-17]}, "kT = 3 eV": {"value": 6.7e-16, "with_the_methods'_highest_and_lowest_ionisation_energies": [6.5e-16, 7.4e-16]}, "kT = 5 eV": {"value": 6.4e-15, "with_the_methods'_highest_and_lowest_ionisation_energies": [6.3e-15, 6.7e-15]}, "kT = 10 eV": {"value": 5e-14, "with_the_methods'_highest_and_lowest_ionisation_energies": [4.9e-14, 5.1e-14]}}, "on_G₀W₀'s_levels": {"G₀W₀_levels_[binding_eV,kinetic_eV,electrons,make-up]": [[11.3, 54.9, 2, "52% N 2p"], [13.7, 58.6, 2, "30% F 2p, 29% N 2p"], [14.0, 91.3, 2, "99% F 2p"], [14.3, 89.9, 4, "96% F 2p"], [14.9, 78.8, 6, "84% F 2p"], [14.9, 90.3, 2, "97% F 2p"], [15.6, 76.1, 2, "84% F 2p"], [15.7, 87.2, 2, "93% F 2p"], [16.1, 44.2, 2, "37% C 2p, 29% F 2p"], [16.1, 73.9, 2, "80% F 2p"], [16.2, 61.7, 2, "48% F 2p, 20% N 2p"], [16.8, 71.0, 2, "70% F 2p"], [17.0, 59.5, 2, "53% F 2p, 28% Mo 4d"], [17.5, 67.7, 4, "62% F 2p, 24% Mo 4d"], [18.3, 70.9, 2, "60% F 2p"], [18.6, 54.3, 2, "33% F 2p, 25% N 2p"], [23.1, 41.4, 2, "32% C 2s, 32% H 1s"], [28.8, 51.2, 2, "52% N 2s"], [35.8, 109.6, 6, "94% F 2s"], [36.3, 105.1, 2, "85% F 2s"], [37.1, 105.0, 2, "85% F 2s"], [51.2, 50.8, 6, "95% Mo 4p", "DFT's"], [78.4, 33.5, 2, "97% Mo 4s", "DFT's"], [281.3, 435.5, 2, "99% C 1s", "DFT's"], [394.2, 601.4, 2, "100% N 1s", "DFT's"], [674.2, 1012.9, 10, "100% F 1s", "DFT's"]], "BEB_cross_section_Å²": {"12 eV": 0.0521, "15 eV": 0.411, "20 eV": 2.85, "30 eV": 7.55, "50 eV": 12.4, "70 eV": 14.4, "100 eV": 15.1, "200 eV": 13.5, "500 eV": 8.75, "1000 eV": 5.52}, "its_peak": {"eV": 104, "Å²": 15.2}, "BEB_rate_coefficient_for_Maxwellian_electrons_m³_per_s": {"kT = 2 eV": 8.2e-17, "kT = 3 eV": 1.1e-15, "kT = 5 eV": 1e-14, "kT = 10 eV": 7.2e-14}, "agreement": "Its first level, at 11.25 eV, is 4% above ωB97M-V's vertical ionisation energy. Its peak is 24% above that on Hartree–Fock's levels, and its rate at kT = 3 eV is 58% above theirs."}, "in_ωB97M-V": {"dipole_moment_D": 5.19, "mean_polarisability_Å³": 10.9}, "atoms_in_ωB97X-D3(BJ)_Å": "Mo 0.000 0.000 0.000; F -0.795 1.584 0.468; F -1.567 -0.789 -0.580; F 0.736 -1.677 -0.046; F 0.093 0.669 -1.726; F 1.728 0.641 0.139; C -0.782 0.422 2.974; N -0.247 -0.328 1.857; H -1.601 -0.136 3.437; H -1.151 1.385 2.631; H 0.000 0.580 3.722; H 0.094 -1.243 2.141", "run_times": ["ωB97X-D3(BJ) relaxations of a neutral species, with its vibrations, and its single points in four functionals and with spin–orbit coupling, and its ions at that structure, its Hartree–Fock orbitals and its dipole in small fields, in PySCF (12 atoms): 2,219 s on 8 vCPUs (AMD EPYC).", "ωB97X-D3(BJ) single points of a neutral and its cation, with the neutral's Hartree–Fock orbitals and G0W0 levels, in PySCF (12 atoms): 130 s on 8 vCPUs (AMD EPYC)."]}